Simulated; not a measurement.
{"formula": "HfTiS4", "space_group": "P2/m", "property": "orbital make-up of the electronic states", "method": {"name": "r²SCAN+rVV10, with Löwdin's projections of the states", "program": "our DFT code", "known_error": "In our tests on 61 crystals, our DFT code and VASP agreed within 0.05 eV on a centre and 1 point on a share nine times in ten, but another choice of orbitals often changes a share by 10 to 60% of itself, and typically moves a centre by 0.1 eV, or by 0.3 for an early metal's d and 0.7 for a metal's p."}, "notes": ["Our DFT code projects the states on free atoms' orbitals, made orthogonal by Löwdin's method, and our own script averages over energy, so counts and shares are approximate.", "A shell's centre is the mean energy of the middle 80% of its filled states, over all its element's atoms, and its marks are the means around their 10% and 90% points. Its count includes its share of the bonds, so a formally empty shell has one too.", "Energies are from the valence-band top, and states are counted down to −17 eV. A shell may have gaps between its marks, so its centre is a mean and needn't be a level. Weight in a distant band can pull a mark far out, and the centre too.", "The shares of the highest filled and the lowest empty state are means over any states that are degenerate with them. Those within 0.3 eV can differ, since a flatter band nearby can outweigh that state.", "The rest of the states lies in shells that aren't named, such as most elements' outer s, or in no orbital, as between the atoms. Most metals' empty p shells aren't projected on, so their neighbours' counts and shares take in part of that weight.", "These states are calculated without spin–orbit coupling, which would split Hf 5d."], "caution": "The crystal's structure or ground state is in some doubt; see the notes after the results.", "values": {"filled_shells": {"Hf 5d": {"electrons_per_atom": 2.7, "centre_eV": null, "lower_mark_eV": null, "upper_mark_eV": -1.8}, "Ti 3d": {"electrons_per_atom": 2.6, "centre_eV": null, "lower_mark_eV": null, "upper_mark_eV": -1.6}, "S 3p": {"electrons_per_atom": 4.6, "centre_eV": -2.71, "lower_mark_eV": -4.4, "upper_mark_eV": -1.0}}, "shares_within_0.3_eV_of_the_valence_band_top_percent": {"S 3p": 95, "Ti 3d": 2, "Hf 5d": 1, "the rest": 2}, "shares_within_0.3_eV_of_the_conduction_band_bottom_percent": {"Ti 3d": 68, "S 3p": 15, "Hf 5d": 11, "the rest": 5}, "shares_of_the_highest_filled_state_percent": {"S 3p": 98, "the rest": 2}, "shares_of_the_lowest_empty_state_percent": {"Ti 3d": 75, "Hf 5d": 11, "S 3p": 10, "the rest": 4}}, "structure": {"cell": {"a": 6.107, "b": 3.527, "c": 5.803, "beta": 90.07}, "sites": [["Hf", "1a", 0, 0, 0], ["Ti", "1e", 0.5, 0.5, 0], ["S", "2m", 0.344, 0, 0.2415], ["S", "2n", 0.1769, 0.5, 0.7517]], "relaxed_in": "r²SCAN+rVV10", "starting_structure": "a calculated one from the Alexandria database"}, "ground_state": {"method": "r²SCAN+rVV10", "program": "our DFT code", "energy_above_hull_meV_per_atom": 18, "magnetic_order": "none"}, "notes_on_the_results": {"notes": ["Part of Hf 5d lies far down, among the s bands, which pull its lower mark down to −12.3 eV, and can pull its centre too, which comes out at −4.18 eV, so neither is given as a value.", "Part of Ti 3d lies far down, among the s bands, which pull its lower mark down to −7.7 eV, and can pull its centre too, which comes out at −3.06 eV, so neither is given as a value.", "The remaining notes are on the crystal's structure and ground state.", "At its size, the gap in r²SCAN+rVV10 is typically 20 to 40% too narrow, by our tests, and can be under half the real one."]}, "run_times": {"this_property": ["Our DFT code, r²SCAN+rVV10 single point with density of states (6 atoms, 200 k-points, 1,440-point k-mesh for the density of states): 15 s on 16 vCPUs (AMD EPYC)."]}}